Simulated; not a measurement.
{"formula": "Cr23C6", "space_group": "Fm-3m", "property": "core-level shift in X-ray photoemission", "of": {"line": "Cr 2p", "reference": "chromium, in space group 229"}, "method": {"name": "r²SCAN without spin–orbit coupling, with a core electron lifted to the Fermi level on one atom in a supercell of 116 atoms, and the valence electrons relaxed (ΔSCF). Our own script subtracts the reference crystal's result", "program": "VASP 6.6.1", "known_error": "Our only tests on magnets were ten lines of Fe, Co, Ni, NiO, Co₃Sn₂S₂, CuBi₂O₄ and VN (to which r²SCAN gives moments), of which divalent Cu's lay 1.5 eV below the measured one, and the others from 0.7 below to 0.4 above, while in ionic oxides without moments most lines were about 1 eV too high."}, "notes": ["The sites of Cr are numbered as the structure lists them, and a value without a site is the mean over its atoms.", "A positive shift is a higher binding energy than the reference's. The initial-state part is from the level's depth in the ground state, and the screening part is positive where the hole is screened less well than in the reference. Satellites, vibrations and surfaces are left out.", "The level's depth is from the crystal's own cell, and the screening part from two runs of the supercell with the same settings, with the hole and without. There the hole's atom is a species of its own, and the others may have softer PAW files.", "The reference was calculated at its measured structure.", "The remaining notes are on the crystal's structure and ground state.", "r²SCAN puts the magnetic metals Cr, Fe and Co too low in energy beside many of their compounds, so one that has been made can seem unstable, most of all where that element is among its competing phases.", "r²SCAN can give a metal moments that are too large, or that the real one lacks, and can choose the wrong order."], "caution": "The crystal's structure or ground state is in some doubt; see the notes after the results.", "structure": {"cell": {"a": 10.715}, "sites": [["Cr", "4a", 0, 0, 0], ["Cr", "8c", 0.25, 0.25, 0.25], ["Cr", "32f", 0.3824, 0.3824, 0.3824], ["Cr", "48h", 0, 0.17, 0.17], ["C", "24e", 0.2733, 0, 0]], "relaxed_in": "r²SCAN", "starting_structure": "a measured one from the Crystallography Open Database"}, "values": {"binding_energy_from_the_fermi_level_eV": 573.69, "binding_energy_shift_eV": -0.57, "initial_state_part_eV": -0.52, "screening_part_eV": -0.05, "binding_energy_from_the_fermi_level_by_site_eV": {"Cr1": 573.23, "Cr2": 573.49, "Cr3": 573.7, "Cr4": 573.76}, "binding_energy_shift_by_site_eV": {"Cr1": -1.03, "Cr2": -0.77, "Cr3": -0.56, "Cr4": -0.5}, "initial_state_part_by_site_eV": {"Cr1": -1.0, "Cr2": -0.72, "Cr3": -0.58, "Cr4": -0.41}, "screening_part_by_site_eV": {"Cr1": -0.03, "Cr2": -0.05, "Cr3": 0.02, "Cr4": -0.1}, "counted_from": "the Fermi level", "reference_counted_from": "the Fermi level"}, "ground_state": {"method": "r²SCAN", "program": "our DFT code", "energy_above_hull_meV_per_atom": 95, "magnetic_order": "ferrimagnetic", "kind_of_order_is_decided_in_this_method": false}, "notes_on_the_results": {"notes": ["The spins were started in the crystal's ferrimagnetic order. The reference, chromium, is calculated with no moments allowed, so any shift includes what the moments themselves do. The calculated moment on Cr, if it is real, would split the line into a multiplet. That is left out, since the level is averaged over both spins, so a spectrum's tallest peak may lie elsewhere. The hole changes its atom's valence moment from 2.4 to 3.2 μB at Cr1, from 2.3 to 3.2 μB at Cr2, from 1.8 to 2.6 μB at Cr3 and from 1.7 to 2.6 μB at Cr4. A real line then has satellites, and this is the energy of its best screened part.", "The remaining notes are on the crystal's structure and ground state.", "The magnetic order is undecided, since most of the net moment is that of Cr spins, alone or in chains or layers, on which the other spins' couplings largely cancel, and no order was obtained that differs only in that these alternate.", "In its magnetic order, a distortion strains the crystal by up to 0.3% and shifts atoms by up to 0.07 Å, which is averaged out in the structure that is given."]}, "run_times": {"this_property": ["VASP, r²SCAN ground state with its core levels, 2 runs: 15 s (1 atom, 26×26×26 k-mesh) and 5.0 h (29 atoms, 7×7×7 k-mesh, spin-polarised) on 16 vCPUs.", "VASP, r²SCAN ΔSCF core-level binding energy from a ground state and a core-hole run, 5 runs: from 8.5 min (32 atoms, 4×4×4 k-mesh) to 3.8 h (116 atoms, 16 k-points, spin-polarised) on 16 vCPUs (AMD EPYC), summing to 14 h.", "Together these used 298 vCPU-hours.", "Its runs, timed or not, include those on its reference."]}}